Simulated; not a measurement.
{"formula": "RhS2Br12", "space_group": "R-3m", "property": "Bader charges", "method": {"name": "r²SCAN+rVV10, with Bader's analysis of the density", "program": "our DFT code", "known_error": "In our tests on over 100 crystals, our DFT code's and VASP's mean charges of an element differed by 0.01 e in the median, and by about 0.3 e at most, in perchlorates, where our DFT code's match a calculation with all the electrons."}, "notes": ["Sites are numbered by element in the order of the structure's list, and are given only where an element's atoms differ by 0.05 e or more.", "A Bader charge is not an oxidation state: in a salt it's usually smaller, and in an alloy it also counts how the atoms share the space.", "Our own script averages the atoms' charges, and gives any maximum of the density on a bond between two like atoms of a non-metal or metalloid to those atoms.", "Electrons between the atoms, as in an electride, count as an atom's unless the density has a maximum there."], "caution": "The crystal's structure or ground state is in some doubt; see the notes after the results.", "values": {"mean_charges_e": {"Rh": 0.79, "S": 0.26, "Br": -0.11}, "charges_of_unlike_sites_e": {"Br1": -0.24, "Br2": 0.03}, "mean_basin_volumes_Å3": {"Rh": 14.2, "S": 17.2, "Br": 35.1}}, "structure": {"cell": {"a": 11.194, "c": 14.29}, "sites": [["Rh", "3a", 0, 0, 0], ["S", "6c", 0, 0, 0.2723], ["Br", "18h", 0.1018, 0.8982, 0.104], ["Br", "18h", 0.1052, 0.8948, 0.6591]], "relaxed_in": "r²SCAN+rVV10", "starting_structure": "a calculated one, made by putting other elements into a structure from the Materials Project or the Crystallography Open Database and relaxing it with the learned potential PET-OMat"}, "ground_state": {"method": "r²SCAN+rVV10", "program": "our DFT code", "energy_above_hull_meV_per_atom": 67, "magnetic_order": "none"}, "notes_on_the_results": {"notes": ["The basins leave out 9% of the cell, where the density is under 0.001 electrons per bohr³.", "The remaining notes are on the crystal's structure and ground state.", "The ground state's Fermi level lies about 0.3 eV below a gap of about 1.5 eV, with 1 hole between them for every 15 atoms.", "In our runs, under 1% of the halogen-rich crystals that began from a measured structure were metals without moments. So the real crystal may distort, split its valences or take moments, and have a gap, though HSE06 seldom opened one in such a metal's own structure."]}, "run_times": {"this_property": ["Our DFT code, r²SCAN+rVV10 single point with Bader charges (15 atoms, 196 k-points): 28 s on 16 vCPUs (Intel Xeon)."]}}